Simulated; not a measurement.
{"formula": "Sc2O2Te", "space_group": "I4/mmm", "property": "elastic stiffness", "method": {"name": "r²SCAN, from the stresses under strains of about 1% with the atoms relaxed, at 0 K", "program": "dft", "known_error": "In our tests of r²SCAN on semiconductors and insulators without moments, the bulk modulus was typically 6% from the measured one (167 crystals), and the shear modulus 4%, mostly too high (57). The strained cells have tetrahedra with Blöchl's correction."}, "notes": ["The constants are the independent ones, in Voigt's notation, with x along a and y in the plane of a and b.", "The first three moduli are a polycrystal's, as Hill's means of Reuss's and Voigt's bounds, and they give the sound speeds and the Debye temperature. The hydrostatic bulk modulus is a single crystal's, in the limit of zero pressure. The minimum conductivity is Cahill's estimate of what vibrations alone would carry in the same solid fully disordered, at high temperature, and isn't the crystal's.", "An elastically stable crystal can still have unstable vibrations.", "The values leave out spin–orbit coupling."], "caution": "Some of these results are doubtful; see the notes after them.", "structure": {"cell": {"a": 3.712, "c": 11.776}, "sites": [["Sc", "4e", 0, 0, 0.3325], ["O", "4d", 0, 0.5, 0.25], ["Te", "2a", 0, 0, 0]], "relaxed_in": "r²SCAN", "starting_structure": "a calculated one from the Alexandria database"}, "values": {"bulk_modulus_GPa": 97.8, "shear_modulus_GPa": 45.3, "young_modulus_GPa": 118, "poisson_ratio": 0.3, "elastically_stable": true, "elastic_constants_GPa": {"C11": 230, "C12": 58.5, "C13": 41.0, "C33": 157, "C44": 19.4, "C66": 78.9}, "density_g_per_cm3": 5.11, "hydrostatic_bulk_modulus_GPa": 95.8, "bulk_modulus_bounds_GPa": [95.8, 99.9], "shear_modulus_bounds_GPa": [35.3, 55.4], "universal_anisotropy_index": 2.9, "bulk_over_shear_modulus": 2.16, "young_moduli_along_x_y_z_GPa": [209, 209, 146], "linear_compressibilities_along_x_y_z_per_TPa": [2.76, 2.76, 4.92], "longitudinal_sound_speed_km_per_s": 5.57, "transverse_sound_speed_km_per_s": 2.98, "mean_sound_speed_km_per_s": 3.33, "debye_temperature_K": 391, "minimum_lattice_thermal_conductivity_W_per_m_K": 1.0}, "ground_state": {"method": "r²SCAN", "program": "dft", "energy_above_hull_meV_per_atom": 47, "magnetic_order": "none"}, "notes_on_the_results": {"notes": ["The crystal is so anisotropic that its polycrystal's shear modulus, and what follows from that, is only a rough guide.", "The remaining notes are on the crystal's structure and ground state.", "Learned potentials relaxed some other structures of this formula and put them higher, and DFT didn't calculate them, so one may still be lower.", "In r²SCAN, a gap as narrow as this crystal's is often half the real one, or less."]}, "run_times": {"this_property": ["r²SCAN relaxation in a fixed cell for the elastic constants, 4 runs (5 atoms, 18×18×18 k-mesh): from 19 s (3 steps) to 29 s (4 steps) on 16 vCPUs (AMD EPYC), summing to 97 s."]}}